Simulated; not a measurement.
{"formula": "CaBi2O4", "space_group": "Pnma", "property": "orbital make-up of the electronic states", "method": {"name": "r²SCAN, with Löwdin's projections of the states", "program": "our DFT code", "known_error": "In our tests on 61 crystals, our DFT code and VASP agreed within 0.05 eV on a centre and 1 point on a share nine times in ten, but another choice of orbitals often changes a share by 10 to 60% of itself, and typically moves a centre by 0.1 eV, or by 0.3 for an early metal's d and 0.7 for a metal's p."}, "notes": ["Our DFT code projects the states on free atoms' orbitals, made orthogonal by Löwdin's method, and our own script averages over energy, so counts and shares are approximate.", "A shell's centre is the mean energy of the middle 80% of its filled states, over all its element's atoms, and its marks are the means around their 10% and 90% points. Its count includes its share of the bonds, so a formally empty shell has one too.", "What a shell has below the lowest energy that is counted, as in the 2s bands of N, O and F, is left out, so its count can be short.", "Energies are from the valence-band top, and states are counted down to −12 eV, or −17 for Bi 6s. A shell may have gaps between its marks, so its centre is a mean and needn't be a level. Weight in a distant band can pull a mark far out, and the centre too.", "The shares of the highest filled and the lowest empty state are means over any states that are degenerate with them. Those within 0.3 eV can differ, since a flatter band nearby can outweigh that state.", "The rest of the states lies in shells that aren't named, such as most elements' outer s, or in no orbital, as between the atoms. Most metals' empty p shells aren't projected on, so their neighbours' counts and shares take in part of that weight.", "The empty d shell of Ca is projected on for the shares, and not for the counts.", "The d shell of Ca is wide enough to take in part of the neighbours' states, so its weight in the filled states can be too high.", "These states are calculated without spin–orbit coupling, which would split Bi 6p.", "The remaining notes are on the crystal's structure and ground state.", "With spin–orbit coupling a gap in r²SCAN is usually too narrow, so it needn't be nearer the real one than the gap without."], "structure": {"cell": {"a": 10.304, "b": 3.409, "c": 12.03}, "sites": [["Ca", "4c", 0.2467, 0.25, 0.1382], ["Bi", "4c", 0.4086, 0.25, 0.3838], ["Bi", "4c", 0.418, 0.25, 0.8875], ["O", "4c", 0.1875, 0.25, 0.5066], ["O", "4c", 0.2524, 0.25, 0.782], ["O", "4c", 0.449, 0.25, 0.5929], ["O", "4c", 0.4772, 0.25, 0.2062]], "relaxed_in": "r²SCAN", "starting_structure": "a calculated one from the Alexandria database"}, "values": {"filled_shells": {"Bi 6s": {"electrons_per_atom": 1.7, "centre_eV": -8.68, "lower_mark_eV": -10.5, "upper_mark_eV": -0.8}, "Bi 6p": {"electrons_per_atom": 1.4, "centre_eV": -4.1, "lower_mark_eV": -5.3, "upper_mark_eV": -2.3}, "O 2p": {"electrons_per_atom": 5.1, "centre_eV": -2.73, "lower_mark_eV": -5.3, "upper_mark_eV": -0.9}}, "shares_within_0.3_eV_of_the_valence_band_top_percent": {"O 2p": 77, "Bi 6s": 16, "Bi 6p": 3, "Ca 3d": 2, "the rest": 2}, "shares_within_0.3_eV_of_the_conduction_band_bottom_percent": {"Bi 6p": 53, "O 2p": 23, "Ca 3d": 8, "Bi 6s": 1, "the rest": 15}, "shares_of_the_highest_filled_state_percent": {"O 2p": 78, "Bi 6s": 16, "Ca 3d": 3, "Bi 6p": 2, "the rest": 1}, "shares_of_the_lowest_empty_state_percent": {"Bi 6p": 55, "O 2p": 15, "Ca 3d": 6, "Bi 6s": 3, "the rest": 21}}, "ground_state": {"method": "r²SCAN", "program": "our DFT code", "energy_above_hull_meV_per_atom": 114, "magnetic_order": "none"}, "notes_on_the_results": {"notes": ["The remaining notes are on the crystal's structure and ground state.", "The crystal lies 114 meV per atom above another structure of this formula, one from the Materials Project in space group C2/c.", "Without spin–orbit coupling, a wide gap in r²SCAN of an oxide of Bi is typically within about 10% of the measured edge of absorption."]}, "run_times": {"this_property": ["Our DFT code, r²SCAN single point with density of states, 2 runs (28 atoms, 72 k-points, 480-point k-mesh for the density of states): 78 s to 1.7 min each on 16 vCPUs (Intel Xeon).", "Of these, the runs added for the analysis of the shells (methods run: r²SCAN) used 21 vCPU-minutes.", "Of these, the runs added for the analysis of the band edges (methods run: r²SCAN) used 27 vCPU-minutes.", "A calculation may also rest on runs that weren't added for it."]}}